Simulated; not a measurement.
{"formula": "Cu3AsSe2S2", "space_group": "C2", "property": "orbital make-up of the electronic states", "method": {"name": "r²SCAN, with Löwdin's projections of the states", "program": "our DFT code", "known_error": "In our tests on 61 crystals, our DFT code and VASP agreed within 0.05 eV on a centre and 1 point on a share nine times in ten, but another choice of orbitals often changes a share by 10 to 60% of itself, and typically moves a centre by 0.1 eV, or by 0.3 for an early metal's d and 0.7 for a metal's p."}, "notes": ["Our DFT code projects the states on free atoms' orbitals, made orthogonal by Löwdin's method, and our own script averages over energy, so counts and shares are approximate.", "A shell's centre is the mean energy of the middle 80% of its filled states, over all its element's atoms, and its marks are the means around their 10% and 90% points. Its count includes its share of the bonds, so a formally empty shell has one too.", "Energies are from the Fermi level, and states are counted down to −12 eV, or −17 for As 4s, As 4p, Se 4p and S 3p. A shell may have gaps between its marks, so its centre is a mean and needn't be a level. Weight in a distant band can pull a mark far out, and the centre too.", "Densities of states are of both spins, and are converged to about 5%, except beside narrow peaks and in dips. Those at the Fermi level are averaged over about 0.1 eV, so beside a steep edge they take in its tail.", "The rest of the states lies in shells that aren't named, such as most elements' outer s, or in no orbital, as between the atoms. Most metals' empty p shells aren't projected on, so their neighbours' counts and shares take in part of that weight.", "These states are calculated without spin–orbit coupling, which would split Se 4p.", "The remaining notes are on the crystal's structure and ground state.", "r²SCAN puts Cu's and Ag's filled d levels too high, so such a compound's gap is typically 0.6 to 1.1 eV too narrow, and can close."], "values": {"filled_shells": {"Cu 3d": {"electrons_per_atom": 9.7, "centre_eV": -2.41, "lower_mark_eV": -4.2, "upper_mark_eV": -1.2}, "As 4s": {"electrons_per_atom": 1.6, "centre_eV": -12.72, "lower_mark_eV": -16.0, "upper_mark_eV": -6.1}, "As 4p": {"electrons_per_atom": 2.8, "centre_eV": null, "lower_mark_eV": null, "upper_mark_eV": -2.1}, "Se 4p": {"electrons_per_atom": 4.6, "centre_eV": -3.86, "lower_mark_eV": -6.3, "upper_mark_eV": -0.8}, "S 3p": {"electrons_per_atom": 4.7, "centre_eV": -4.54, "lower_mark_eV": -6.7, "upper_mark_eV": -1.0}}, "states_at_the_fermi_level_per_eV_per_atom": 0.14, "mean_states_per_eV_per_atom_in_ranges_from_the_fermi_level": {"−1.5 to 0 eV": 0.71, "−0.3 to 0 eV": 0.23, "0 to 0.3 eV": 0.14, "0 to 1.5 eV": 0.17}, "shares_at_the_fermi_level_percent": {"Cu 3d": 33, "Se 4p": 30, "S 3p": 26, "As 4s": 6, "As 4p": 1, "the rest": 5}, "states_at_the_fermi_level_per_eV_per_atom_of_its_element": {"Cu 3d": 0.13, "As 4s": 0.069, "As 4p": 0.01, "Se 4p": 0.17, "S 3p": 0.15}}, "structure": {"cell": {"a": 12.012, "b": 5.402, "c": 5.421, "beta": 116.32}, "sites": [["Cu", "2a", 0, 0, 0], ["Cu", "4c", 0.2502, 0.4807, 0.2779], ["As", "2b", 0, 0.4658, 0.5], ["Se", "4c", 0.1302, 0.7299, 0.8806], ["S", "4c", 0.1252, 0.2283, 0.3742]], "relaxed_in": "r²SCAN", "starting_structure": "a calculated one from the Open Quantum Materials Database"}, "ground_state": {"method": "r²SCAN", "program": "our DFT code", "energy_above_hull_meV_per_atom": 24, "magnetic_order": "none"}, "notes_on_the_results": {"notes": ["Part of As 4p lies far down, among the s bands, which pull its lower mark down to −14.2 eV, and can pull its centre too, which comes out at −6.44 eV, so neither is given as a value.", "Within 1.5 eV of the Fermi level the density of states, per eV and atom and averaged over about 0.1 eV, is highest (1.19) at −1.35 eV. It stays above half of that from −2.83 to −0.38 eV, which reaches beyond those 1.5 eV. Unaveraged, it is under 0.002, as in a gap or a very light band, from about +0.88 to +1.33 eV."]}, "run_times": {"this_property": ["Our DFT code, r²SCAN single point with density of states (8 atoms, 448 k-points, 14×14×14 k-mesh for the density of states): 64 s on 16 vCPUs (AMD EPYC)."]}}